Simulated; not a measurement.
{"formula": "Cr2ZnC", "space_group": "P6_3/mmc", "property": "Bader charges", "method": {"name": "r²SCAN, with Bader's analysis of the density", "program": "our DFT code", "known_error": "In our tests on over 100 crystals, our DFT code's and VASP's mean charges of an element differed by 0.01 e in the median, and by about 0.3 e at most, in perchlorates, where our DFT code's match a calculation with all the electrons."}, "notes": ["A Bader charge is not an oxidation state: in a salt it's usually smaller, and in an alloy it also counts how the atoms share the space.", "Our own script averages the atoms' charges, and gives any maximum of the density on a bond between two like atoms of a non-metal or metalloid to those atoms.", "Electrons between the atoms, as in an electride, count as an atom's unless the density has a maximum there.", "The remaining notes are on the crystal's structure and ground state.", "r²SCAN puts the magnetic metals Cr, Fe and Co too low in energy beside many of their compounds, so one that has been made can seem unstable, most of all where that element is among its competing phases.", "r²SCAN can give a metal moments that are too large, or that the real one lacks, and can choose the wrong order."], "caution": "The crystal's structure or ground state is in some doubt; see the notes after the results.", "values": {"mean_charges_e": {"Cr": 0.93, "Zn": -0.32, "C": -1.54}, "mean_basin_volumes_Å3": {"Cr": 10.0, "Zn": 15.6, "C": 9.5}}, "structure": {"cell": {"a": 2.847, "c": 12.877}, "sites": [["Cr", "4f", "1/3", "2/3", 0.5851], ["Zn", "2c", "1/3", "2/3", 0.25], ["C", "2a", 0, 0, 0]], "relaxed_in": "r²SCAN", "starting_structure": "a calculated one from the Open Quantum Materials Database"}, "ground_state": {"method": "r²SCAN", "program": "our DFT code", "energy_above_hull_meV_per_atom": 73, "magnetic_order": "antiferromagnetic"}, "notes_on_the_results": {"notes": ["The remaining notes are on the crystal's structure and ground state.", "In its magnetic order, a distortion strains the crystal by up to 0.5% and shifts atoms by up to 0.05 Å, which is averaged out in the structure that is given."]}, "run_times": {"this_property": ["Our DFT code, r²SCAN single point with Bader charges (16 atoms, 504 k-points, spin-polarised): 42 s on 16 vCPUs (AMD EPYC)."]}}